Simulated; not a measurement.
{"formula": "Ta5Ru6Sb", "space_group": "Immm", "property": "orbital make-up of the electronic states", "method": {"name": "r²SCAN, with Löwdin's projections of the states", "program": "our DFT code", "known_error": "In our tests on 61 crystals, our DFT code and VASP agreed within 0.05 eV on a centre and 1 point on a share nine times in ten, but another choice of orbitals often changes a share by 10 to 60% of itself, and typically moves a centre by 0.1 eV, or by 0.3 for an early metal's d and 0.7 for a metal's p."}, "notes": ["Our DFT code projects the states on free atoms' orbitals, made orthogonal by Löwdin's method, and our own script averages over energy, so counts and shares are approximate.", "A shell's centre is the mean energy of the middle 80% of its filled states, over all its element's atoms, and its marks are the means around their 10% and 90% points. Its count includes its share of the bonds, so a formally empty shell has one too.", "Energies are from the Fermi level, and states are counted down to −12 eV, or −17 for Ta 5d, Sb 5s and Sb 5p. A shell may have gaps between its marks, so its centre is a mean and needn't be a level. Weight in a distant band can pull a mark far out, and the centre too.", "Densities of states are of both spins, and are converged to about 5%, except beside narrow peaks and in dips. Those at the Fermi level are averaged over about 0.1 eV, so beside a steep edge they take in its tail.", "The rest of the states lies in shells that aren't named, such as most elements' outer s, or in no orbital, as between the atoms. Most metals' empty p shells aren't projected on, so their neighbours' counts and shares take in part of that weight.", "These states are calculated without spin–orbit coupling, which would split Sb 5p and Ta 5d."], "values": {"filled_shells": {"Ta 5d": {"electrons_per_atom": 3.8, "centre_eV": -2.98, "lower_mark_eV": -5.2, "upper_mark_eV": -0.6}, "Ru 4d": {"electrons_per_atom": 7.4, "centre_eV": -2.94, "lower_mark_eV": -5.0, "upper_mark_eV": -1.1}, "Sb 5s": {"electrons_per_atom": 1.4, "centre_eV": -11.26, "lower_mark_eV": -11.9, "upper_mark_eV": -4.6}, "Sb 5p": {"electrons_per_atom": 3.3, "centre_eV": -5.25, "lower_mark_eV": -7.0, "upper_mark_eV": -1.5}}, "states_at_the_fermi_level_per_eV_per_atom": 0.61, "mean_states_per_eV_per_atom_in_ranges_from_the_fermi_level": {"−1.5 to 0 eV": 0.73, "−0.3 to 0 eV": 0.76, "0 to 0.3 eV": 0.45, "0 to 1.5 eV": 0.7}, "shares_at_the_fermi_level_percent": {"Ta 5d": 48, "Ru 4d": 42, "Sb 5p": 2, "Sb 5s": 1, "the rest": 8}, "states_at_the_fermi_level_per_eV_per_atom_of_its_element": {"Ta 5d": 0.69, "Ru 4d": 0.51, "Sb 5s": 0.056, "Sb 5p": 0.11}}, "structure": {"cell": {"a": 4.314, "b": 6.879, "c": 12.778}, "sites": [["Ta", "2a", 0, 0, 0], ["Ta", "4i", 0, 0, 0.3211], ["Ta", "4j", 0.5, 0, 0.1492], ["Ru", "4h", 0, 0.2262, 0.5], ["Ru", "8l", 0, 0.2645, 0.1691], ["Sb", "2d", 0.5, 0, 0.5]], "relaxed_in": "r²SCAN", "starting_structure": "a calculated one from the Alexandria database"}, "ground_state": {"method": "r²SCAN", "program": "our DFT code", "energy_above_hull_meV_per_atom": 68, "magnetic_order": "none"}, "notes_on_the_results": {"notes": ["Within 1.5 eV of the Fermi level the density of states, per eV and atom and averaged over about 0.1 eV, is highest (1.24) at +1.20 eV. Within 1.5 eV of the Fermi level it is lowest (0.37) at +0.45 eV."]}, "run_times": {"this_property": ["Our DFT code, r²SCAN single point with density of states (12 atoms, 9×9×9 k-mesh, 16×16×16 k-mesh for the density of states): 2.3 min on 16 vCPUs (Intel Xeon)."]}}